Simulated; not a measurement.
{"formula": "CuHg2GaS4", "space_group": "I-4", "property": "point defect", "of": {"defect": "N on S's site"}, "method": {"name": "r²SCAN supercell at one k-point, searched from several starting structures in PBEsol, corrected for its size, and set against HSE06's band edges", "program": "VASP 6.6.1, with our DFT code for the band edges and the permittivity, and pydefect 0.10.1 for the correction", "known_error": "Twenty-four acceptors' levels were 0.26 eV from measured ones on average, and mostly too deep; formation energies were 0.5 eV off for Schottky and Frenkel pairs, nearly all in halides, and a like calculation of neutral oxygen vacancies was 0.8 eV off."}, "notes": ["Charges from +1 to −1 were calculated, in a supercell of 48 atoms whose images lie 10.5 Å apart. There, at one mean-value k-point, away from Γ, VASP relaxed eight defect structures with PBEsol, and then, with r²SCAN, the best at each charge that the defect held. A relaxation stops, often at its first step in the second functional, once it is predicted to gain under 4 meV more in the first or 8 meV in the second, and that gain is counted. One that runs out of steps may have up to 50 meV left. The size correction (after Kumagai and Oba) uses a static permittivity of 16 to 21 by axis, from our DFT code's perturbation theory with r²SCAN. That functional gives this crystal a direct gap of only 0.18 eV, so the permittivity is a rough one, from a coarse k-mesh that avoids the points of high symmetry.", "N₂ is taken as no richer than at 1000 K and 1 bar, and all else is at 0 K.", "Only the nearest neighbours are listed, so longer bonds may be left out.", "The remaining notes are on the crystal's structure and ground state.", "r²SCAN puts Cu's and Ag's filled d levels too high, so such a compound's gap is typically 0.6 to 1.1 eV too narrow, and can close."], "values": {"host_band_gap_eV": 0.98, "stable_charges": [0, -1], "transition_levels": [{"charges": "0/-1", "above_valence_band_eV": 0.02, "below_conduction_band_eV": 0.95, "kind": "shallow acceptor"}], "formation_energy_with_fermi_level_at_valence_band_top_eV": {"+1": 4.06, "0": 3.86, "-1": 3.88}, "formation_energy_with_fermi_level_in_mid_gap_eV": 3.4, "growth_for_these_energies": {"favours_the_defect": "most", "chemical_potentials_from_elements_at_0_K_eV": {"N": -1.03, "S": -0.48}, "in_equilibrium_with": ["the phases into which the crystal would decompose, in its place", "elemental Hg", "N₂ gas at 1000 K and 1 bar", "solid CuGaS₂ from the Materials Project"]}}, "structure": {"cell": {"a": 5.661, "c": 10.972}, "sites": [["Cu", "2a", 0, 0, 0], ["Hg", "2b", 0, 0, 0.5], ["Hg", "2c", 0, 0.5, 0.25], ["Ga", "2d", 0, 0.5, 0.75], ["S", "8g", 0.2075, 0.2506, 0.8758]], "relaxed_in": "r²SCAN", "starting_structure": "a calculated one from the Alexandria database"}, "ground_state": {"method": "r²SCAN", "program": "our DFT code", "energy_above_hull_meV_per_atom": 17, "magnetic_order": "none"}, "notes_on_the_results": {"notes": ["Aligned by the mean electrostatic potential, HSE06's valence-band top lies 0.58 eV below r²SCAN's, and its conduction-band bottom 0.21 eV above r²SCAN's, whose gap is 0.19 eV with the supercell's settings. These values leave out spin–orbit coupling, which narrows the ground state's gap by 0.04 eV. Unless it is said below, a deep level stays put while those edges move, so its depth changes by that edge's shift.", "The level (0/−1) is shallow: no deeper state of its hole was found by a search that began in PBEsol, and a hydrogen-like model with a calculated band mass of 0.54 free-electron masses binds it by roughly 0.024 eV. No positive state was found to be stable in the gap (though the crossing (+1/−1) lies only 0.09 eV inside the valence band).", "At a charge of −1, it has 1 Ga at 1.90 Å, 1 Cu at 1.97 Å and 2 Hg at 2.22 Å, where S had 1 Cu at 2.29 Å, 1 Ga at 2.30 Å and 2 Hg at 2.57 Å.", "At a charge of +1 it or the atoms near it can rearrange, but the best such structure that was found misses being stable by 0.20 eV where it comes nearest: it has 1 S at 1.75 Å, 1 Ga at 1.97 Å, 1 Cu at 2.20 Å and 1 Hg at 2.28 Å, where S had 1 Cu at 2.29 Å, 1 Ga at 2.30 Å and 2 Hg at 2.57 Å (of which 1 Hg is now 4.07 Å away), and lies 1.0 Å off the site, and one S atom has moved 1.0 Å towards the defect's site.", "These energies put the crystal 17 meV per atom above its competing phases of other formulas, which is within the functional's error, so it is taken as level with them, which narrows the chemical potentials' range or fixes them."]}, "run_times": {"this_property": ["Our DFT code, r²SCAN single point (8 atoms, 4×4×4 k-mesh): 7 s on 4 vCPUs (AMD EPYC).", "Our DFT code, HSE06 single point, 2 runs (8 atoms, 5×5×5 k-mesh): 52 to 75 s each on 16 vCPUs (AMD EPYC).", "Our DFT code, HSE06 single point with band energies (8 atoms, 5×5×5 k-mesh, bands at 3 k-points): 89 s on 16 vCPUs (AMD EPYC).", "Our DFT code, r²SCAN single point with band energies (8 atoms, 5×5×5 k-mesh, bands at 4 k-points): 8 s on 4 vCPUs (AMD EPYC).", "Our DFT code, r²SCAN DFPT permittivity and Born charges with their ground state (8 atoms, 4×4×4 k-mesh): 1.9 min on 16 vCPUs (AMD EPYC).", "Our DFT code, r²SCAN DFPT Γ-point phonons with their ground state (8 atoms, 4×4×4 k-mesh): 7.2 min on 16 vCPUs (AMD EPYC).", "pydefect, finite-size charge corrections, 7 runs: 2 to 4 s each on 4 vCPUs (Intel Xeon), summing to 16 s.", "Its runs, timed or not, include those on the perfect crystal, and any on an element, but not those behind its hull of competing phases."]}}